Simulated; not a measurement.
{"step": "Mo(CO)6* + O* → Mo(CO)5* + CO2*", "covered_by": "O*, 8 in the cell, or 4.6 a nm²", "face": "Mo(110)", "about": "Part of a network of reactions for the thermal atomic layer deposition of Mo on itself. The slab was cut from the crystal at rev-vdW-DF2's lattice (a = 3.149 Å), and is 6.7 Å thick, with its lowest 50% of atoms held. In rev-vdW-DF2's tests of this slab with Cl, CO and an adatom, a finer k-mesh than the energies' moved an energy of adsorption by up to 0.03 eV (1.5%), a wider cell (where the site was the same) by 0.02 eV (0.8%), and more held layers by 0.02 eV (0.9%), where the percentages are of those energies' mean size. ", "method": "Plane-wave PAW DFT in our DFT code. rev-vdW-DF2 made the structures and vibrations, from starts that learned potentials proposed, and r²SCAN+rVV10, optB88-vdW and RPBE are single points on those structures. optB88-vdW is close kin to rev-vdW-DF2, so their agreement shows little. RPBE has no dispersion, so it binds large fragments too weakly, to the slab and to each other. A star marks what is adsorbed. Energies are electronic, with no zero-point energy unless they say so. PET-MAD ran with D3 dispersion. The slab is Mo100, with its lowest 50 atoms held, in a cell of 1.75 nm² by 25 Å, with a dipole correction. Its k-mesh is 2×2 shifted for structures and 3×3 for energies, which are extrapolated from a Gaussian smearing of 0.2 eV. Each energy had a search for lower electronic states. rev-vdW-DF2's also tested for a magnet, and the other methods have spin only where it found one. In a bond or a structure the slab's atoms are marked (s) and the layer's (l), and z is from the slab's highest atom under the layer alone. Atoms count as bonded within 1.22 times the sum of their covalent radii plus 0.1 Å, and hollows of different stacking aren't told apart. Wavenumbers are with the slab held still, so by the reduced mass the stretch of a bond to one of its atoms is too low, by up to about half where that atom is much the lighter. The layer is held still too, so the stretch of a heavy atom's bond to one of its light atoms can be several times too low. The layer's copies are spectators, and whatever the equation names is added to them. Every structure has that same count, which stay whole on the slab but are arranged anew, and its energy is taken against the layer alone, as its own search arranged it, which needn't be the lowest way. What is added can squeeze the spectators into the rest of a small cell, which can cost more than on a wide face at this coverage. Only a metal atom that is added, bare or in a complex, may bond to spectators, and not if one of its ligands is their like. Any other bond to one counts as another species, and so as another step. Whether such a layer would form, or last at a process's temperature, isn't tested here. Each reactant and product is at its lowest found, in a cell of its own with the whole layer. But Mo(CO)6* was sought by landing the free molecule, so a lower form may lie behind a barrier. A path may pass through such a form, and the values still count from the given one.", "the_layer_alone_in_rev-vdW-DF2": {"copies_by_their_bonds": {"O to 3 Mo": 8}}, "search": "The learned potential PET-MAD began 18 scans and 40 guesses with the bonds half made, tried tops in 112 further arrangements of the spectators, and refined the lowest. A further search put DFT's top on the clean face among the spectators. DFT tried only the lowest few paths, and a lower one may exist. Moves between sites, of the spectators too, are taken to be faster than the step.", "known_errors": ["Against 15 barriers of small molecules on Ru, Rh, Ir and NiAl, derived from measurements (three are those of functionals that match molecular beams, one of them RPBE), the mean absolute error was 0.41 eV (46% of the mean size) in rev-vdW-DF2, 0.50 (55%) in r²SCAN+rVV10, 0.35 (39%) in optB88-vdW and 0.16 (18%) in RPBE. On average rev-vdW-DF2 put the 7 from the gas 0.56 eV (77%) too low, the 5 splittings on the surface 0.29 eV (31%) too low and the 3 recombinations 0.28 eV (22%) too high. In rev-vdW-DF2, 29 differences between them of over 0.2 eV (0.87 on average) were 58% off, and 86% had the right sign. So rev-vdW-DF2 missed our pass mark (0.2 eV and 25%, with differences under 50% off and 85% right in sign). RPBE met it. Trends between faces are barely tested. No measured case had a halogen, a precursor or a large ligand, or was on Mo or a silicide.", "In all 26 whole reactions that were checked against tabulated enthalpies (of metal halides, carbonyls and RuO₄), all four methods put the way from the gaseous precursor to the film too far uphill, by a mean 1.6 to 1.9 eV a molecule (47% to 57% of the mean size). Their spread doesn't show this error, and how it's shared among the steps is unknown.", "That check is of clean faces. Among spectators only two values were checked, water's binding among O on Ru and CO's barrier to burning among O on Rh (with 0.44 of a layer, against the measured 0.5), and the mean absolute error was 0.18 eV (20% of the mean size) in rev-vdW-DF2, 0.33 (37%) in r²SCAN+rVV10, 0.18 (21%) in optB88-vdW and 0.27 (30%) in RPBE. These are too few for a pass.", "A lower arrangement may exist. A fragment that is no step's reactant has seldom had such a start.", "Of 161 random states and tops on covered faces, a search twice as long from another seed found one lower by over 0.1 eV for 29 (18%), by 1.12 eV at most, and only a higher one for 25. It found one for 1 of the 2 that had none.", "In 14 random cases with no spin in the narrower cells, VASP's r²SCAN+rVV10 gave the saddles' heights over their two ends within 0.008 eV of this program's on average (1.0% of their mean size), and 0.04 eV at worst."], "outcome": "The top is a saddle that was converged on DFT's forces, with a negative curvature along its mode. DFT relaxations from its two sides gave the structures before and after it. Those could stop at 0.05 eV/Å, so either may be a shelf and no true minimum.", "top_above_the_reactants_eV": {"covered": {"rev-vdW-DF2": 1.9, "r²SCAN+rVV10": 1.95, "optB88-vdW": 1.94, "RPBE": 2.08, "range": "0.18 eV, 9% of their mean size (0.05 eV without RPBE)"}, "clean": {"rev-vdW-DF2": 1.72, "r²SCAN+rVV10": 1.87, "optB88-vdW": 1.68, "RPBE": 1.51}}, "rise_of_the_top_from_the_clean_face_eV": {"rev-vdW-DF2": 0.83, "r²SCAN+rVV10": 0.73, "optB88-vdW": 0.92, "RPBE": 1.18, "range": "0.45 eV, 49% of their mean size (0.19 eV without RPBE)", "signs": "agree"}, "rates": {"about": "By transition-state theory, at kT/h over the highest in free energy of the top and the two sides, with no tunnelling, diffusion or count of equivalent paths. Where two fragments meet, a constant is per site, and is to be multiplied by both coverages. The adsorbate's atoms vibrate harmonically on a rigid slab, with imaginary modes and those under 50 cm⁻¹ raised to that, which understates the entropy of what is loosely bound. They leave out the layer's own vibrations and the entropy of its arrangements. The products apart have no energy here, so no rise to them is counted.", "°C": [200, 300, 400], "forward": {"rev-vdW-DF2_zero_point_change_to_the_top_eV": -0.02, "rev-vdW-DF2_prefactor_over_the_top_at_300_°C_per_s": "3.4e+12", "log10_rate_constant_per_s": {"rev-vdW-DF2": [-7.5, -4.0, -1.5], "r²SCAN+rVV10": [-8.1, -4.5, -2.0], "optB88-vdW": [-7.9, -4.3, -1.8], "RPBE": [-9.5, -5.6, -2.9], "range": [2.0, 1.6, 1.4], "range_without_RPBE": [0.6, 0.5, 0.5]}}}, "in_rev-vdW-DF2": {"apart": {"Mo(CO)6*": "Mo to 3 Mo; C to 2 Mo; O to 1 Mo (×2); C to 4 Mo; O to 2 Mo; C to 3 Mo", "O*": "O to 3 Mo"}, "along_the_path": {"before": {"eV_against_the_top_on_the_structures_mesh": -0.81, "parting_Mo1–C6_Å": 2.09, "forming_C6–O14_Å": 2.58, "bonded": "Mo to 4 Mo; C to 3 Mo (×2); O to 2 Mo (×2); C to 1 Mo; O to 3 Mo"}, "top": {"eV_against_the_top_on_the_structures_mesh": 0.0, "parting_Mo1–C6_Å": 3.35, "forming_C6–O14_Å": 1.64, "bonded": "Mo to 4 Mo; C to 3 Mo (×3); O to 2 Mo (×3)"}, "after": {"eV_against_the_top_on_the_structures_mesh": -0.27, "parting_Mo1–C6_Å": 3.48, "forming_C6–O14_Å": 1.38, "bonded": "Mo to 4 Mo; C to 3 Mo (×3); O to 2 Mo (×3); O to 1 Mo"}}, "at_the_top": {"bonds_to_the_slab_Å": {"Mo1–Mo(s)": [2.6, 3.07, 3.11, 3.12], "C4–Mo(s)": [2.04, 2.27, 2.33], "O5–Mo(s)": [2.11, 2.26], "C6–Mo(s)": [2.13, 2.39, 2.68], "C8–Mo(s)": [2.06, 2.27, 2.3], "O9–Mo(s)": [2.11, 2.29], "O14–Mo(s)": [2.08, 2.08]}, "own_bonds_Å": {"Mo1–C2": 2.05, "C2–O3": 1.15, "Mo1–C4": 2.24, "C4–O5": 1.36, "C6–O7": 1.2, "Mo1–C8": 2.23, "C8–O9": 1.36, "Mo1–C10": 2.0, "C10–O11": 1.15, "Mo1–C12": 2.06, "C12–O13": 1.15, "C6–O14": 1.64}, "bader_charge_e": -3.32, "bader_charges_e": {"Mo1": 1.14, "C2": 0.87, "O3": -1.08, "C4": -0.23, "O5": -1.04, "C6": 0.77, "O7": -1.1, "C8": -0.24, "O9": -1.04, "C10": 0.86, "O11": -1.09, "C12": 0.9, "O13": -1.08, "O14": -0.94}, "work_function_eV": {"the_layer_alone": 5.01, "with_it": 5.54}, "wavenumbers_cm-1": "271i 36 53 57 69 83 94 103 115 135 154 163 201 266 279 280 326 336 345 347 367 373 384 393 410 419 428 432 445 456 471 475 515 533 554 639 1047 1055 1651 1973 1996 2024", "to_the_nearest_spectators_Å": ["O5–O(l) 2.56", "O9–O(l) 2.61", "C6–O(l) 2.80"], "structure_Å": "Mo1 0.00 0.00 2.20; C2 0.32 -1.72 3.28; O3 0.47 -2.63 3.96; C4 2.04 -0.24 1.32; O5 3.35 -0.13 1.66; C6 -2.34 -2.33 1.65; O7 -3.14 -2.29 2.55; C8 -0.86 1.85 1.30; O9 -1.23 3.11 1.64; C10 1.06 1.08 3.51; O11 1.72 1.74 4.19; C12 -1.66 0.29 3.38; O13 -2.54 0.50 4.09; O14 -1.63 -3.79 1.44; Mo(s) -1.22 -1.69 -0.05; Mo(s) -2.06 0.80 0.01; Mo(s) 1.43 -1.72 0.05; Mo(s) 0.76 1.03 -0.07; Mo(s) 3.36 1.09 -0.07; Mo(s) 4.25 -1.49 0.09; Mo(s) -2.96 -4.28 -0.09; Mo(s) -3.92 -1.60 0.00; Mo(s) -0.11 3.50 -0.11; Mo(s) -2.86 3.56 0.09; Mo(s) -0.23 -4.31 -0.01; O(l) 5.80 -0.68 1.13; O(l) -2.59 5.28 1.13; O(l) -3.63 0.10 1.12"}}, "notes": ["Some of the clean face's values are from a cell of another width."], "run_times": ["a search for a fragment's layers with the learned potential PET-MAD (137 atoms): 3,365 s on 16 vCPUs (AMD EPYC).", "anneals by molecular dynamics, and relaxations with a learned potential, and not DFT (108 atoms): 168 s on one shared H100.", "relaxations with a learned potential, and not DFT (108 atoms): 2 s on one shared H100.", "rev-vdW-DF2 relaxation of a slab in our DFT code, 4 runs (108 atoms): 84 to 111 s each on 16 vCPUs (AMD EPYC).", "rev-vdW-DF2 single point on a slab in our DFT code, with a search for lower electronic states, 4 runs (108 to 122 atoms): 52 to 2,655 s each on 16 vCPUs (AMD EPYC, Intel Xeon).", "a search for a fragment's poses with the learned potential PET-MAD (113 atoms): 598 s on 16 vCPUs (AMD EPYC).", "a search for a step's saddles with the learned potential PET-MAD, 3 runs (114 to 122 atoms): 1,276 to 3,506 s each on 16 vCPUs (AMD EPYC, Intel Xeon).", "a search for a fragment's poses among spectators with the learned potential PET-MAD (121 atoms): 730 s on 16 vCPUs (AMD EPYC).", "rev-vdW-DF2 search for a saddle and its ends in our DFT code, with the learned potential PET-MAD choosing the steps, 3 runs (122 atoms): 1,296 to 9,240 s each on 16 vCPUs (AMD EPYC, Intel Xeon).", "r²SCAN+rVV10 single point on a slab in our DFT code, with a search for lower electronic states, 2 runs (108 to 122 atoms): 346 to 358 s each on 16 vCPUs (AMD EPYC).", "optB88-vdW single point on a slab in our DFT code, with a search for lower electronic states, 2 runs (108 to 122 atoms): 77 to 119 s each on 16 vCPUs (AMD EPYC).", "RPBE single point on a slab in our DFT code, with a search for lower electronic states, 2 runs (108 to 122 atoms): 122 to 127 s each on 16 vCPUs (AMD EPYC).", "rev-vdW-DF2 force constants of an adsorbate by finite differences in our DFT code, 3 runs (122 atoms): 1,329 to 3,872 s each on 16 vCPUs (AMD EPYC, Intel Xeon)."]}